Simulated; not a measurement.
{"material": "amorphous Si₉₂Zr₈ oxide", "family": "silicate glasses and oxynitrides", "design": {"base": "Si", "second": "Zr", "second_percent": 8, "third": null, "third_percent": 0, "fourth": null, "fourth_percent": 0, "nitrogen": 0}, "nominal_atomic_percent": {"O": 66.67, "Si": 30.67, "Zr": 2.67}, "method": "One cell of this glass, which learned potentials quenched from the melt and DFT then relaxed. One cell's values scatter about the glass's. Springs kept the hot anions from pairing. So fast a quench leaves more disorder than a real glass has, and the composition may really crystallise or unmix. VASP then calculated the cells in r²SCAN+rVV10 at one k-point, without spin. A cell counts as relaxed if no force is over 0.15 eV/Å. A learned potential proposes how the ions follow a strain or a field, and directions in which it slides are pinned. That can leave one cell's modulus a fifth too high. The moduli are Voigt's averages, an upper bound. Neighbours are counted within 1.32 times the cation's usual distance to its three nearest anions, and their means are over the cations. The mean bond length averages each kind of bond's median. The formation energy is from the elements' crystals and molecules, whose runs had their own cutoff and k-meshes, with no correction. The electrons' responses are plain r²SCAN's. The spectrum is of independent electrons on a finer mesh, with the empty bands raised by HSE06's shift. Tauc's line is fitted where α is 30,000 to 100,000 per cm, and no gap is given where it ends well below the cells' lowest transitions. The index is at 633 nm, from ε∞ in a finite field, with that spectrum's dispersion.", "check_against_measurements": {"summary": "Against measurements on dense films and bulk glasses of oxides and oxynitrides, this method's mean error, and its root-mean-square error in a change, were: density 1% low and 5% (45 cases); Young's modulus 18% low and 21% (29 cases); index 1% high and 3% (34 cases); dielectric constant κ 3% low and 37% (76 cases); Tauc gap 13% low and 23% (31 cases, and 1 with no value). Over amorphous materials of all sorts, they were 1% high and 2% for 50 bond lengths, and 1% high and 13% for 53 coordination numbers. No formation energy or thermal conductivity was compared.", "properties": {"density": {"bar": "met", "least_change_taken_as_resolved": "12%"}, "Young's modulus": {"bar": "missed, with an error in a change of 21% (23% among films), against a bar of 11% and 64% for predicting no change", "least_change_taken_as_resolved": "26%"}, "refractive index": {"bar": "missed, with an error in a change of 4.1% among films, against a bar of 3.5% and 19% for predicting no change", "least_change_taken_as_resolved": "7%"}, "dielectric constant κ": {"bar": "missed, with an error in a change of 37% (45% among films), against a bar of 15% and 90% for predicting no change", "least_change_taken_as_resolved": "57%"}, "Tauc gap": {"bar": "missed, with an error in a change of 23%, against a bar of 9% and 39% for predicting no change", "least_change_taken_as_resolved": "26%"}, "mean bond length": {"bar": "missed, with an error in a change of 2.7% among films, against a bar of 2% and 22% for predicting no change", "least_change_taken_as_resolved": "4%"}, "mean coordination number": {"bar": "missed, with an error in a change of 13% (15% among films), against a bar of 10% and 69% for predicting no change", "least_change_taken_as_resolved": "17%"}}}, "atoms_in_the_cell": {"O": 66, "Si": 30, "Zr": 3}, "density_g_per_cm3": 2.554, "youngs_modulus_gpa": 68.144, "mean_coordination": 4.091, "mean_bond_length_angstrom": 1.665, "formation_energy_ev_per_atom": -3.02, "static_dielectric_constant": 4.433, "refractive_index": 1.534, "tauc_gap_ev": 6.606, "bulk_modulus_gpa": 38.2, "shear_modulus_gpa": 28.33, "electronic_dielectric_constant": 2.325, "hse06_gap_between_levels_at_gamma_ev": 6.338, "failures": [], "structure_from_the_learned_potential": {"cubic_cell_side_angstrom": 11.239, "positions_angstrom": {"O": [[1.409, 1.555, 6.236], [6.156, 8.728, 0.518], [0.926, 6.378, 1.261], [11.016, 11.042, 0.697], [10.179, 4.693, 5.578], [2.726, 7.223, 2.773], [10.148, 4.807, 1.056], [2.216, 5.181, 8.287], [8.588, 8.764, 9.906], [1.174, 9.538, 10.397], [5.88, 5.982, 4.906], [1.465, 4.412, 5.38], [4.31, 6.725, 9.359], [9.911, 2.168, 4.559], [6.609, 3.314, 7.678], [2.205, 4.682, 2.858], [0.419, 6.764, 6.485], [4.076, 2.486, 7.864], [6.069, 7.302, 2.636], [2.991, 4.933, 10.783], [7.475, 8.033, 4.836], [9.202, 9.169, 1.207], [5.184, 4.287, 9.566], [3.626, 8.643, 0.599], [4.026, 4.036, 4.704], [8.528, 0.121, 0.0], [9.047, 2.693, 6.979], [7.87, 3.715, 4.862], [8.411, 3.378, 2.265], [2.848, 11.156, 4.759], [2.274, 2.323, 3.893], [5.432, 10.791, 4.874], [5.007, 9.231, 9.523], [6.827, 1.308, 3.654], [2.3, 8.387, 8.307], [4.341, 0.589, 2.625], [0.435, 5.11, 10.21], [0.457, 0.513, 3.851], [7.874, 6.933, 0.625], [4.765, 11.009, 0.184], [4.713, 4.984, 7.057], [6.999, 1.086, 6.439], [1.642, 2.91, 9.415], [8.015, 5.835, 3.42], [3.283, 6.416, 5.491], [10.258, 7.155, 10.996], [6.822, 7.313, 8.787], [3.92, 9.386, 3.141], [6.856, 2.044, 0.294], [6.095, 4.028, 2.831], [9.333, 2.617, 11.086], [9.421, 7.226, 7.9], [9.376, 0.276, 2.586], [8.078, 10.533, 4.987], [10.795, 2.42, 2.105], [0.413, 6.283, 3.892], [4.233, 2.281, 0.916], [9.88, 8.636, 5.73], [2.284, 0.343, 0.658], [7.909, 1.495, 9.049], [4.755, 7.897, 7.197], [11.223, 9.143, 7.928], [1.898, 11.053, 8.472], [1.525, 9.39, 1.82], [7.848, 9.187, 7.271], [5.362, 6.066, 0.39]], "Si": [[1.704, 1.062, 4.731], [9.703, 3.293, 1.271], [3.783, 0.766, 1.031], [9.299, 3.323, 5.51], [8.125, 1.585, 10.665], [4.474, 5.464, 10.414], [2.947, 8.645, 2.088], [5.109, 3.722, 8.045], [5.308, 7.878, 8.672], [7.64, 2.09, 7.55], [1.83, 4.5, 9.687], [1.341, 9.564, 8.775], [0.296, 5.543, 5.337], [10.421, 1.331, 3.272], [9.496, 10.762, 1.141], [6.854, 0.375, 4.969], [1.205, 10.357, 0.55], [4.158, 10.777, 3.899], [6.336, 7.202, 1.048], [6.861, 6.848, 3.968], [4.863, 9.434, 11.119], [8.948, 8.029, 0.075], [7.598, 4.273, 3.368], [1.539, 6.14, 2.713], [4.519, 5.38, 5.464], [11.051, 5.854, 0.241], [2.489, 3.871, 4.218], [8.188, 8.133, 8.472], [10.602, 7.943, 7.019], [8.315, 9.111, 5.693]], "Zr": [[3.019, 6.798, 7.441], [5.968, 2.234, 2.038], [2.264, 1.686, 8.01]]}}, "structure_relaxed_by_dft": {"cubic_cell_side_angstrom": 11.22, "positions_angstrom": {"O": [[1.394, 1.54, 6.233], [6.14, 8.728, 0.522], [0.945, 6.352, 1.247], [10.978, 11.025, 0.724], [10.163, 4.704, 5.571], [2.744, 7.199, 2.759], [10.129, 4.801, 1.056], [2.211, 5.142, 8.257], [8.569, 8.754, 9.891], [1.15, 9.535, 10.394], [5.891, 5.962, 4.902], [1.47, 4.388, 5.376], [4.296, 6.71, 9.328], [9.898, 2.181, 4.553], [6.61, 3.322, 7.663], [2.222, 4.655, 2.852], [0.441, 6.757, 6.475], [4.082, 2.481, 7.85], [6.065, 7.298, 2.635], [2.973, 4.924, 10.762], [7.47, 8.028, 4.83], [9.165, 9.145, 1.225], [5.178, 4.284, 9.559], [3.61, 8.63, 0.579], [4.035, 3.999, 4.71], [8.492, 0.109, 0.006], [9.039, 2.699, 6.973], [7.852, 3.721, 4.857], [8.401, 3.367, 2.265], [2.838, 11.116, 4.746], [2.267, 2.296, 3.889], [5.429, 10.776, 4.866], [4.991, 9.224, 9.496], [6.815, 1.333, 3.656], [2.29, 8.333, 8.343], [4.326, 0.607, 2.626], [0.421, 5.098, 10.18], [0.436, 0.49, 3.852], [7.849, 6.914, 0.604], [4.739, 11.007, 0.183], [4.706, 4.986, 7.05], [6.992, 1.088, 6.432], [1.632, 2.88, 9.419], [8.021, 5.835, 3.405], [3.28, 6.389, 5.455], [10.247, 7.154, 10.984], [6.802, 7.312, 8.753], [3.937, 9.371, 3.113], [6.829, 2.042, 0.288], [6.084, 4.049, 2.815], [9.318, 2.597, 11.071], [9.414, 7.218, 7.885], [9.326, 0.288, 2.592], [8.079, 10.53, 4.966], [10.787, 2.412, 2.103], [0.431, 6.262, 3.879], [4.21, 2.308, 0.921], [9.88, 8.621, 5.707], [2.263, 0.357, 0.671], [7.897, 1.488, 9.036], [4.722, 7.888, 7.164], [11.216, 9.139, 7.912], [1.94, 11.012, 8.463], [1.525, 9.376, 1.834], [7.855, 9.187, 7.253], [5.332, 6.071, 0.393]], "Si": [[1.689, 1.037, 4.727], [9.693, 3.284, 1.268], [3.762, 0.789, 1.032], [9.284, 3.333, 5.505], [8.103, 1.577, 10.65], [4.454, 5.462, 10.395], [2.948, 8.625, 2.077], [5.11, 3.725, 8.036], [5.282, 7.872, 8.639], [7.635, 2.091, 7.542], [1.817, 4.479, 9.666], [1.346, 9.535, 8.779], [0.311, 5.532, 5.329], [10.393, 1.328, 3.271], [9.455, 10.74, 1.155], [6.848, 0.385, 4.961], [1.188, 10.348, 0.569], [4.157, 10.757, 3.887], [6.318, 7.198, 1.046], [6.86, 6.839, 3.964], [4.848, 9.431, 11.092], [8.93, 8.016, 0.077], [7.591, 4.273, 3.358], [1.559, 6.116, 2.699], [4.524, 5.361, 5.449], [11.035, 5.845, 0.237], [2.497, 3.843, 4.216], [8.175, 8.124, 8.453], [10.598, 7.935, 7.005], [8.317, 9.108, 5.674]], "Zr": [[2.993, 6.774, 7.407], [5.947, 2.245, 2.039], [2.274, 1.672, 8.004]]}}, "run_times": ["melt and quench on the learned potential PET-MAD-S 1.6 (with VASP's single points, to correct its pressure), 4 runs (99 to 102 atoms): 6,710 to 9,111 s each on 4 vCPUs (AMD EPYC).", "r²SCAN+rVV10 relaxation in VASP, 6 runs (99 to 102 atoms): 283 to 610 s each on 16 vCPUs (AMD EPYC, Intel Xeon).", "r²SCAN response to a field in VASP, 4 runs (99 to 102 atoms): 1,082 to 1,801 s each on 16 vCPUs (AMD EPYC, Intel Xeon).", "r²SCAN response to a field in VASP (again, by damped steps, as the Born charges had missed their sum rule), 2 runs (99 to 102 atoms): 1,993 to 2,353 s each on 16 vCPUs (AMD EPYC).", "r²SCAN+rVV10 force constants in VASP, 4 runs (99 to 102 atoms): 412 to 802 s each on 16 vCPUs (AMD EPYC, Intel Xeon).", "r²SCAN+rVV10 elastic constants in VASP, 6 runs (99 to 102 atoms): 747 to 1,479 s each on 16 vCPUs (AMD EPYC, Intel Xeon).", "HSE06 levels in VASP, 4 runs (99 to 102 atoms): 142 to 215 s each on 16 vCPUs (AMD EPYC, Intel Xeon).", "r²SCAN optical spectrum in VASP, 4 runs (99 to 102 atoms): 450 to 671 s each on 16 vCPUs (AMD EPYC, Intel Xeon).", "melt and quench on the learned potential PET-MAD-S 1.6, 2 runs (99 atoms): 4,479 to 6,339 s each on 4 vCPUs (AMD EPYC)."]}